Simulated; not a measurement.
{"formula": "CePdSb2", "space_group": "P4/nmm", "property": "plasma frequency and Fermi velocity", "method": {"name": "r²SCAN", "program": "The DFT code and BoltzTraP2 26.3.1", "known_error": "In our tests on 28 metals, its plasma frequencies missed the measured ones by 13% in the median and were mostly too high, most of all in the magnets Fe and FeSn, at 1.7 and 2.6 times the measured."}, "notes": ["BoltzTraP2 interpolated the bands from 7830 irreducible k-points. The sums over the Fermi surface are at 300 K, without spin–orbit coupling, averaged over magnetic domains. The plasma frequency is Drude's, unscreened. All electrons are taken to have one mean free path λ, which isn't calculated. Correlations that make electrons heavier are left out.", "These are the figures of the magnetic order that is given, and can change much with that order.", "Where Ce's 4f states lie at the Fermi level, their correlation can make the real velocity and plasma frequency far lower.", "The remaining notes are on the crystal's structure and ground state.", "r²SCAN leaves the 4f electron of trivalent Ce at the Fermi level, which can make an insulator a metal. A partly filled 4f shell has several states in r²SCAN, and a calculation can end in one that is up to 0.1 eV per atom above the lowest.", "r²SCAN can give a metal moments that are too large, or that the real one lacks, and can choose the wrong order."], "values": {"plasma_frequency_eV": 2.79, "rms_fermi_velocity_1e5_m_per_s": 3.2, "resistivity_times_mean_free_path_1e-16_ohm_m2": 23.9, "lowest_plasma_frequency_eV": 1.58, "highest_plasma_frequency_eV": 3.23, "resistivity_times_mean_free_path_along_best_axis_1e-16_ohm_m2": 18.4, "resistivity_times_mean_free_path_along_worst_axis_1e-16_ohm_m2": 60.4}, "structure": {"origin_choice": 2, "cell": {"a": 4.476, "c": 9.96}, "sites": [["Ce", "2c", 0.25, 0.25, 0.2474], ["Pd", "2a", 0.75, 0.25, 0], ["Sb", "2b", 0.75, 0.25, 0.5], ["Sb", "2c", 0.25, 0.25, 0.8483]], "relaxed_in": "r²SCAN", "starting_structure": "a calculated one from the Materials Project"}, "ground_state": {"method": "r²SCAN", "program": "dft", "energy_above_hull_meV_per_atom": 0, "magnetic_order": "antiferromagnetic"}, "notes_on_the_results": {"notes": ["The plasma frequency is 3.23 eV in the ab plane and 1.58 along c, with a root mean square of 2.79. On their own k-mesh, these sums have 0.72 states per eV and atom at the Fermi level.", "The resistivity times λ is 18.4 × 10⁻¹⁶ Ω m² in the ab plane and 60.4 along c, with a harmonic mean of 23.9."]}, "run_times": {"this_property": ["r²SCAN single point with band energies, 34 runs (16 atoms, 216 k-points, spin-polarised): from 2.4 min (bands at 59 k-points) to 7.9 min (bands at 460 k-points) on 16 vCPUs (AMD EPYC), summing to 2.7 h.", "BoltzTraP2, band interpolation and Boltzmann transport, 5 runs (16 atoms): from 3 s (20 bands, 59 irreducible k-points) to 46 s (22 bands, 2,745 irreducible k-points) on 4 vCPUs, summing to 66 s.", "BoltzTraP2, band interpolation and Boltzmann transport (16 atoms, 22 bands, 7,830 irreducible k-points): 2.9 min on 32 vCPUs (AMD EPYC).", "Together these used 44 vCPU-hours."]}}